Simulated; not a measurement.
{"formula": "K2As3", "space_group": "Fmmm", "property": "refractive index and optical absorption", "method": {"name": "r²SCAN+rVV10 by independent particles, moved to HSE06's gap, without excitons, local fields, phonons or spin–orbit coupling", "program": "dft", "known_error": "In our tests on 54 crystals with direct gaps over 1.2 eV, it missed the refractive index measured below the gap by 3% on average, while Abbe numbers were about a quarter too high, and absorption near the edge was often only half the measured."}, "notes": ["Local fields, which are strong in a molecule or a molecular ion, would lower the index most along its bonds, and can halve the birefringence.", "Coordinates of k are in the reciprocal axes of the conventional cell."], "caution": "Some of these results are doubtful; see the notes after them.", "structure": {"cell": {"a": 8.597, "b": 9.781, "c": 14.655}, "sites": [["K", "8f", 0.25, 0.25, 0.25], ["K", "8h", 0, 0.2457, 0], ["As", "8i", 0, 0, 0.3366], ["As", "16n", 0.2411, 0, 0.4185]], "relaxed_in": "r²SCAN+rVV10", "starting_structure": "a calculated one, made by putting other elements into a structure from the Materials Project or the Crystallography Open Database and relaxing it with the learned potential PET-OMat"}, "values": {"refractive_index_at_long_wavelengths": 2.89, "electronic_permittivity": 8.63, "refractive_index_at_589_nm": 1.64, "refractive_index_at_589_nm_by_polarisation": {"along a": 2.05, "along b": 1.87, "along c": 1.0}, "birefringence_at_long_wavelengths": 1.196, "birefringence_at_589_nm": 1.046, "abbe_number": null, "onset_of_direct_absorption_at_1_per_μm_eV": 0.88, "onset_above_band_gap_eV": 0.05, "onset_of_direct_absorption_at_10_per_μm_eV": 1.43, "direct_absorption_at_589_nm_per_μm": 28, "efficiency_of_an_ideal_solar_cell_0.5_μm_thick_by_direct_absorption_percent": 24.2}, "ground_state": {"method": "r²SCAN+rVV10", "program": "dft", "energy_above_hull_meV_per_atom": 0, "magnetic_order": "none"}, "notes_on_the_results": {"notes": ["Every transition is moved up by 0.20 eV, which makes the least direct gap 0.84 eV, as in HSE06. That is also its band gap, to within 0.02 eV.", "The transition across r²SCAN+rVV10's least direct gap, at the zone-boundary point k = (0, 1, 0), is weak: its Kane energy 2|p|²/m is 0.88 eV, as a mean over polarisations (2.5 along a, 0.12 along b and 0.00 along c). That is summed over the 2 transitions within about 0.03 eV of the lowest. The first transition at that point whose mean Kane energy is 1 eV or more lies 2.14 eV higher.", "Some polarisation reaches 1 per μm at 0.86 eV, and at 1.37 eV all of them do, a spread of 0.51 eV. By axis, it is first reached at 0.86 eV along a, 1.25 eV along b and 1.37 eV along c.", "Up to 8 eV, the mean ε₂, smoothed by 0.1 eV, has peaks of 11 at 1.7 eV, 9.2 at 3.3 eV and 9.0 at 5.5 eV.", "Light of 589 nm lies above the direct gap, so the index there is the real part of a complex one, which we haven't tested and which can change fast with the wavelength. The mean index rises by 0.1461 from 656 to 486 nm, for an Abbe number of 4.3, which doesn't count, since the crystal absorbs at or near those wavelengths.", "The mean indices, the absorption, its onsets and the efficiency are from n and k averaged over the three principal polarisations, whose permittivities are the eigenvalues of the complex tensor. The electronic permittivity is the mean of those eigenvalues in the static limit, and so needn't be the mean index squared. At 589 nm the three polarisations have indices of 1.00, 1.87 and 2.05, and coefficients 4πk/λ of 43, 2.2 and 38 per μm. Where the polarisations differ much, a real film or powder can be far from their mean, depending on its grains' size and orientation. Strong transitions at lower photon energies push at least one polarisation's ε₁ near or below zero there. Local fields and those transitions' lifetimes would move and weaken that resonance, so the values at this wavelength are only rough.", "Sunlight (AM1.5G) offers 52.9 mA/cm² above the band gap of 0.83 eV, of which a film 500 nm thick on a mirror, with no reflection at its front, absorbs 48.4. With only the radiative loss of a perfect absorber with that gap, a film's efficiency would be 24.2%.", "The onsets share the error of HSE06's gap. In our tests on 27 semiconductors to which it gave under 1 eV, HSE06 missed the measured gap by 0.2 eV on average.", "The remaining notes are on the crystal's structure and ground state.", "At its size, the gap in r²SCAN+rVV10 is typically 20 to 40% too narrow, by our tests, and can be under half the real one."]}, "run_times": {"this_property": ["HSE06 single point with band energies (10 atoms, 45 k-points, bands at 8 k-points): 32 s on 16 vCPUs (Intel Xeon).", "r²SCAN+rVV10 single point with independent-particle optics (10 atoms, 128 k-points, 64-point k-mesh for the optics, 118 bands, k·p interpolation between the k-points): 86 s on 4 vCPUs (Intel Xeon).", "r²SCAN+rVV10 single point with independent-particle optics (10 atoms, 128 k-points, 1 k-point for the optics, 17 empty bands): 51 s on 4 vCPUs (Intel Xeon).", "Together these used 18 vCPU-minutes."]}}